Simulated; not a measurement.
{"formula": "Cu5Zn4Ga", "space_group": "P4/mmm", "property": "Bader charges", "method": {"name": "r²SCAN, with Bader's analysis of the density", "program": "our DFT code", "known_error": "In our tests on over 100 crystals, our DFT code's and VASP's mean charges of an element differed by 0.01 e in the median, and by about 0.3 e at most, in perchlorates, where our DFT code's match a calculation with all the electrons."}, "notes": ["A Bader charge is not an oxidation state: in a salt it's usually smaller, and in an alloy it also counts how the atoms share the space.", "Our own script averages the atoms' charges, and gives any maximum of the density on a bond between two like atoms of a non-metal or metalloid to those atoms.", "Electrons between the atoms, as in an electride, count as an atom's unless the density has a maximum there."], "values": {"mean_charges_e": {"Cu": -0.17, "Zn": 0.18, "Ga": 0.15}, "mean_basin_volumes_Å3": {"Cu": 12.7, "Zn": 12.2, "Ga": 13.6}}, "structure": {"cell": {"a": 2.923, "c": 14.724}, "sites": [["Cu", "1a", 0, 0, 0], ["Cu", "2g", 0, 0, 0.1983], ["Cu", "2g", 0, 0, 0.3973], ["Zn", "2h", 0.5, 0.5, 0.0989], ["Zn", "2h", 0.5, 0.5, 0.2961], ["Ga", "1d", 0.5, 0.5, 0.5]], "relaxed_in": "r²SCAN", "starting_structure": "a calculated one from the Alexandria database"}, "ground_state": {"method": "r²SCAN", "program": "our DFT code", "energy_above_hull_meV_per_atom": 27, "magnetic_order": "none"}, "run_times": {"this_property": ["Our DFT code, r²SCAN single point with Bader charges (10 atoms, 676 k-points): 33 s on 4 vCPUs (AMD EPYC)."]}}